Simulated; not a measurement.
{"formula": "Y2AgGa8", "space_group": "P4/mmm", "property": "relaxed structure and formation energy", "method": {"name": "r²SCAN", "program": "dft", "known_error": "On alloys and other crystals with few anions or none in our tests, it missed measured formation enthalpies by 0.05 eV per atom and volumes by 1.5% on average. Its competing phases and elements may have used any of our builds. Put on one zero, their energies agreed within 0.13 meV per atom in nine of ten, but about one magnetic run in fifty ended in another state."}, "notes": ["A learned potential took the relaxation's first steps, and DFT finished it. No distortion of lower symmetry was looked for, except any that an order of spins or orbitals brings, so the crystal may be unstable against one.", "The hull is built from a list of measured and predicted phases of these elements, in the same method. Most of those were relaxed by a learned potential and then loosely by DFT, which in a few left the potential's cell as it was.", "In our tests the cohesive energies of 22 transition metals missed by 0.4 eV per atom on average, and a compound carries its elements' errors in proportion.", "The states at the Fermi level are averaged over about 0.1 eV.", "A label such as Ga1 counts that element's sites, in the structure's order.", "The formation energy is relative to hcp Y (ferromagnetic in r²SCAN, unlike the real metal; the moments lower that metal by about 40 meV per Y atom), fcc Ag and α-Ga.", "Our list of phases has no other structure of this formula, so none was compared."], "values": {"formation_energy_eV_per_atom": -0.349, "energy_above_hull_meV_per_atom": 86, "cohesive_energy_eV_per_atom": 3.42, "band_gap_eV": 0.0, "states_at_fermi_level_per_eV_per_atom": 0.34, "unenhanced_sommerfeld_coefficient_mJ_per_K2_per_mol_of_atoms": 0.79, "density_g_per_cm3": 6.62, "volume_Å3_per_atom": 19.25, "magnetic_order": "none", "dimensions_of_bonding": 3, "is_polar": false, "nearest_neighbours_Å": {"Ag–Ga": 2.63, "Ga–Ga": 2.92, "Y–Ga": 2.98}, "neighbours": {"Y": "12 Ga (4 at 2.98, 4 at 3.00 and 4 at 3.09 Å)", "Ag": "8 Ga at 2.63 Å [cube]", "Ga1": "4 Y at 3.00 Å and 8 Ga (4 at 3.07 and 4 at 3.09 Å) [cuboctahedron]", "Ga2": "8 Ga (4 at 2.92 and 4 at 3.07 Å) and 4 Y at 3.09 Å [cuboctahedron]", "Ga3": "2 Ag at 2.63 Å (113° apart), 7 Ga (3 at 2.92 and 4 at 3.09 Å) and 2 Y at 2.98 Å"}, "shortest_distances_of_other_pairs_Å": {"Y–Ag": 3.49}, "lowest_mixture_of_other_formulas": [{"formula": "YAgGa3", "space_group": "I-4m2", "share_of_atoms": 0.455, "formation_energy_eV_per_atom": -0.479, "structure_is_by_analogy": true}, {"formula": "YGa6", "space_group": "P4/nbm", "share_of_atoms": 0.446, "formation_energy_eV_per_atom": -0.345, "structure_is_from": "the Materials Project"}, {"formula": "Y3Ga8", "space_group": "C2/m", "share_of_atoms": 0.1, "formation_energy_eV_per_atom": -0.64, "structure_is_by_analogy": true}], "energy_above_that_mixture_meV_per_atom": 86}, "structure": {"cell": {"a": 4.368, "c": 11.094}, "sites": [["Y", "2g", 0, 0, 0.3146], ["Ag", "1a", 0, 0, 0], ["Ga", "2e", 0, 0.5, 0.5], ["Ga", "2h", 0.5, 0.5, 0.3059], ["Ga", "4i", 0, 0.5, 0.1314]], "relaxed_in": "r²SCAN", "before_relaxation": {"source": "a calculated one from the Alexandria database", "space_group": "P4/mmm", "cell": {"a": 4.375, "c": 11.373}, "sites": [["Y", "2g", 0, 0, 0.3138], ["Ag", "1a", 0, 0, 0], ["Ga", "2e", 0, 0.5, 0.5], ["Ga", "2h", 0.5, 0.5, 0.3111], ["Ga", "4i", 0, 0.5, 0.1342]]}}, "notes_on_the_results": {"notes": ["No moments survive from a start with parallel spins."]}, "run_times": {"relaxation_and_ground_state": ["The learned potential PET-MAD, first guess at the structure, which DFT may not use (11 atoms): 10 s on 4 vCPUs (AMD EPYC).", "r²SCAN single point, 4 runs (11 atoms): from 8 s (144 k-points, light settings) to 14 s (144 k-points, spin-polarised, light settings) on 4 vCPUs (AMD EPYC), summing to 45 s.", "r²SCAN relaxation, 2 runs (11 atoms): 10 s (196 k-points, 6 steps) and 11 s (384 k-points, 4 steps) on 16 vCPUs (AMD EPYC).", "r²SCAN single point with band energies (11 atoms, 200 k-points, bands at 121 k-points): 9 s on 16 vCPUs (AMD EPYC).", "Together these used 12 vCPU-minutes."]}}